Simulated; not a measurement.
{"formula": "MgHf2Rh2", "space_group": "P4/mbm", "property": "plasma frequency and Fermi velocity", "method": {"name": "r²SCAN", "program": "The DFT code and BoltzTraP2 26.3.1", "known_error": "In our tests on 28 metals, its plasma frequencies missed the measured ones by 13% in the median and were mostly too high, most of all in the magnets Fe and FeSn, at 1.7 and 2.6 times the measured."}, "notes": ["BoltzTraP2 interpolated the bands from 296 irreducible k-points. The sums over the Fermi surface are at 300 K, without spin–orbit coupling. The plasma frequency is Drude's, unscreened. All electrons are taken to have one mean free path λ, which isn't calculated. Correlations that make electrons heavier are left out."], "values": {"plasma_frequency_eV": 3.8, "rms_fermi_velocity_1e5_m_per_s": 4.27, "resistivity_times_mean_free_path_1e-16_ohm_m2": 15.6, "lowest_plasma_frequency_eV": 3.01, "highest_plasma_frequency_eV": 4.14, "resistivity_times_mean_free_path_along_best_axis_1e-16_ohm_m2": 13.5, "resistivity_times_mean_free_path_along_worst_axis_1e-16_ohm_m2": 22.4}, "structure": {"cell": {"a": 7.664, "c": 3.131}, "sites": [["Mg", "2a", 0, 0, 0], ["Hf", "4h", 0.1557, 0.6557, 0.5], ["Rh", "4g", 0.3603, 0.8603, 0]], "relaxed_in": "r²SCAN", "starting_structure": "a calculated one from the Alexandria database"}, "ground_state": {"method": "r²SCAN", "program": "dft", "energy_above_hull_meV_per_atom": 61, "magnetic_order": "none"}, "notes_on_the_results": {"notes": ["The plasma frequency is 4.14 eV in the ab plane and 3.01 along c, with a root mean square of 3.80. On their own k-mesh, these sums have 0.56 states per eV and atom at the Fermi level.", "The resistivity times λ is 13.5 × 10⁻¹⁶ Ω m² in the ab plane and 22.4 along c, with a harmonic mean of 15.6."]}, "run_times": {"this_property": ["r²SCAN single point with band energies (10 atoms, 252 k-points, bands at 54 k-points): 14 s on 4 vCPUs (AMD EPYC).", "r²SCAN single point with band energies, 4 runs (10 atoms, 252 k-points): from 9 s (bands at 126 k-points) to 32 s (bands at 320 k-points) on 16 vCPUs, summing to 74 s.", "BoltzTraP2, band interpolation and Boltzmann transport, 3 runs (10 atoms, 9 bands): from 4 s (54 irreducible k-points) to 5 s (296 irreducible k-points) on 4 vCPUs (Intel Xeon), summing to 14 s.", "Together these used 22 vCPU-minutes."]}}